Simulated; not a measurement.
{"formula": "BaGeTeO6", "space_group": "P-6c2", "property": "vacancy", "of": {"defect": "Ba vacancy", "charge": 0}, "method": {"name": "r²SCAN supercell, relaxed in a fixed cell", "program": "dft", "known_error": "In 25 pure metals the vacancy's energy was 0.3 eV from the measured one on average and up to 1.1 eV off, and five vacancies other than O's in compounds with a gap were 0.2 to 1.1 eV too low; no alloy or metallic compound was checked, and of magnetic compounds only two oxides, whose O vacancies were 0.3 and 0.9 eV too high."}, "notes": ["It is in a supercell of 72 atoms that repeats every 10.2 Å.", "In the compound the chemical potential of Ba is at most its element's, and wherever it is lower, the vacancy costs less by as much.", "Only the neutral defect was calculated, though in a crystal with a gap a charged one may cost less.", "The values leave out spin–orbit coupling.", "The remaining notes are on the crystal's structure and ground state.", "The gap in r²SCAN is typically 20 to 30% too narrow, by our tests."], "caution": "Some of these results are doubtful; see the notes after them.", "values": {"formation_energy_with_its_atom_put_in_its_element_eV": 12.91, "the_same_with_no_atom_moved_eV": 13.06, "element_as": "bcc Ba (space group Im-3m)", "change_of_net_moment_muB": 2.0}, "structure": {"cell": {"a": 5.109, "c": 11.669}, "sites": [["Ba", "2b", 0, 0, 0.25], ["Ge", "2c", "1/3", "2/3", 0], ["Te", "2e", "2/3", "1/3", 0], ["O", "12l", 0.0039, 0.3885, 0.093]], "relaxed_in": "r²SCAN", "starting_structure": "a calculated one from the Open Quantum Materials Database"}, "ground_state": {"method": "r²SCAN", "program": "dft", "energy_above_hull_meV_per_atom": 0, "magnetic_order": "none"}, "notes_on_the_results": {"notes": ["Relaxing moves the nearest atoms: 6 O by 0.03 Å outwards.", "The crystal's gap in r²SCAN is 3.86 eV, and the vacancy leaves 2.0 empty states about 0.1 eV above the valence band.", "Many real oxides, nitrides and halides trap a hole on one or two anions beside a cation's vacancy, and a functional without exact exchange tends to spread it. So such a vacancy's empty levels may lie much deeper in the gap, and nothing here shows that it is a shallow acceptor.", "A learned potential (PET-OMat) gave DFT its first guess, and found no other low minimum by pushing the atoms around this vacancy. Two further starting structures for DFT had a new bond between two of the vacancy's anions. Those gave no clearly lower form. Also relaxed: the same site from a starting structure with bonded anions, 0.03 eV higher (its largest move is O's 1.40 Å and its shortest new contact is O–O at 1.46 Å)."]}, "run_times": {"this_property": ["The learned potential PET-OMat, relaxations of a supercell with a vacancy (71 atoms, 1 defect position): 54 s on 16 vCPUs (Intel Xeon).", "r²SCAN relaxation in a fixed cell, 6 runs (2×2×2 k-mesh): from 12 s (71 atoms, 5 steps) to 87 s (71 atoms, spin-polarised, 7 steps) on 16 vCPUs, summing to 4.9 min.", "r²SCAN single point, 13 runs (71 atoms): from 14 s to 63 s (both of those: 2×2×2 k-mesh, spin-polarised) on 16 vCPUs, summing to 6.6 min.", "r²SCAN single point, 2 runs (18 atoms): 7 s (32 k-points) and 10 s (108 k-points) on 4 vCPUs (AMD EPYC).", "Together these used 3.3 vCPU-hours.", "Its runs, timed or not, include those on the perfect crystal, but not any shared ones behind its element's energy."]}}